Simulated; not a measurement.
{"formula": "Pb2ZrTiO6", "space_group": "R3m", "property": "a dopant's or impurity's charge states, levels and formation energy", "of": {"defect": "Ru on Ti's site"}, "series": ["Guests on Ti's site in Pb2ZrTiO6 (R3m)", "Ru on Ti's site in different crystals"], "results": {"r²SCAN": {"method": {"name": "r²SCAN supercell at one k-point, searched from several starting structures in PBEsol, corrected for its size, and set against HSE06's band edges, with the energies of the states that are stable or nearly so from a larger supercell of 130 atoms", "program": "VASP 6.6.1 for the supercells and the alignment of the band edges, and our DFT code for the host's permittivities, gap in HSE06 and competing phases, with our own scripts for the search, the relaxations and the size correction", "known_error": "As it's run here, against 33 measured levels of 4d and 5d metals on a site (21 in Si or Ge), this method was 0.18 eV off on average, or 14% of the gap (35% at worst), and mostly too high, where guessing mid-gap is 26% off. Any that it didn't find in the gap (5) count as at its edge. That passed our mark. The tests of the method as it's run here weren't blind: the calculation, and our rules for which values count, were refined after results on those cases had been seen, though nothing was fitted to them. Formation energies were checked only for 8 interstitial 3d metals in Si, and were 0.43 eV (16%) from measured ones on average, and mostly too low.", "formation_energies": "They are VASP's, all lowered by 0.01 eV, which is our DFT code's difference from it on single points at a charge of 0, each with its own elements. That is because VASP's PAW files here are lighter. At a charge of +4 the shifted energy still lies about 0.13 eV above our DFT code's."}, "values": {"host_band_gap_in_HSE06_eV": 3.88, "stable_charges": [4, 3, 2, 1, 0, -1, -2], "transition_levels": [{"charges": "+4/+3", "above_valence_band_eV": 0.33, "below_conduction_band_eV": 3.55}, {"charges": "+3/+2", "above_valence_band_eV": 0.41, "below_conduction_band_eV": 3.46}, {"charges": "+2/+1", "above_valence_band_eV": 0.44, "below_conduction_band_eV": 3.44}, {"charges": "+1/0", "above_valence_band_eV": 1.85, "below_conduction_band_eV": 2.03}, {"charges": "0/-1", "above_valence_band_eV": 2.28, "below_conduction_band_eV": 1.6}, {"charges": "-1/-2", "above_valence_band_eV": 2.76, "below_conduction_band_eV": 1.12}], "formation_energy_with_fermi_level_at_valence_band_top_eV": {"+4": -2.57, "+3": -2.24, "+2": -1.82, "+1": -1.39, "0": 0.46, "-1": 2.74, "-2": 5.5, "-3": 10.11, "-4": 13.32}, "formation_energy_with_fermi_level_in_mid_gap_eV": 0.46, "growth_for_these_energies": {"favours_the_defect": "most", "chemical_potentials_from_elements_at_0_K_eV": {"Ru": 0.0, "Ti": -6.58}, "in_equilibrium_with": ["the phases into which the crystal would decompose, in its place", "elemental Ru", "solid PbO from the Materials Project", "solid Pb₄Ru₄O₁₃ from the Materials Project", "solid PbTiO₃ from the Materials Project"]}, "unpaired_electrons": {"+4": 0, "+3": 1, "+2": 2, "+1": 3, "0": 2, "-1": 1, "-2": 0}, "capture_of_a_carrier": {"charge_before": 1, "captures": "electron", "zero_phonon_line_eV": 2.03, "relaxation_energy_eV": 0.62, "mean_phonon_energy_meV": 75, "huang_rhys_factor": 8.3, "classical_barrier_to_nonradiative_capture_eV": 0.8, "emission_peak_if_radiative_eV": 1.41, "emission_width_at_300_K_eV": 0.54}}, "bader_charges": {"method": "Bader's partition of r²SCAN's density in our DFT code, on VASP's structures and spins, in units of e. They are usually much smaller than formal charges.", "by_the_cell's_charge": {"+4": {"guest": 2.4, "atom_that_it_replaces": 2.35, "nearest_neighbours": [{"element": "O", "count": 6, "mean_charge": -1.02, "in_the_perfect_crystal": -1.3}]}, "+3": {"guest": 2.34, "atom_that_it_replaces": 2.35, "nearest_neighbours": [{"element": "O", "count": 6, "mean_charge": -1.07, "in_the_perfect_crystal": -1.3}]}, "+2": {"guest": 2.28, "atom_that_it_replaces": 2.35, "nearest_neighbours": [{"element": "O", "count": 6, "mean_charge": -1.12, "in_the_perfect_crystal": -1.3}]}, "+1": {"guest": 2.18, "atom_that_it_replaces": 2.35, "nearest_neighbours": [{"element": "O", "count": 6, "mean_charge": -1.18, "in_the_perfect_crystal": -1.3}]}, "0": {"guest": 1.92, "atom_that_it_replaces": 2.35, "nearest_neighbours": [{"element": "O", "count": 6, "mean_charge": -1.22, "in_the_perfect_crystal": -1.3}]}, "−1": {"guest": 1.6, "atom_that_it_replaces": 2.35, "nearest_neighbours": [{"element": "O", "count": 6, "mean_charge": -1.25, "in_the_perfect_crystal": -1.3}]}, "−2": {"guest": 1.28, "atom_that_it_replaces": 2.35, "nearest_neighbours": [{"element": "O", "count": 6, "mean_charge": -1.27, "in_the_perfect_crystal": -1.3}]}}}, "second_code": {"method": "Our DFT code repeated the stable states in r²SCAN as single points on VASP's structures and spins, with its own PAW files and its own energies of the elements. It then searched each for a lower electronic state, with the spin free and the atoms held. The structures, the band edges, any change in a larger supercell and any hydrogen-like estimate are taken from the first calculation, so those aren't checked.", "levels_above_valence_band": {"(+4/+3)": {"VASP_eV": 0.33, "dft_eV": 0.37, "difference_as_percent_of_the_gap": 1.2}, "(+3/+2)": {"VASP_eV": 0.41, "dft_eV": 0.45, "difference_as_percent_of_the_gap": 0.8}, "(+2/+1)": {"VASP_eV": 0.44, "dft_eV": 0.47, "difference_as_percent_of_the_gap": 0.9}, "(+1/0)": {"VASP_eV": 1.85, "dft_eV": 1.86, "difference_as_percent_of_the_gap": 0.3}, "(0/−1)": {"VASP_eV": 2.28, "dft_eV": 2.3, "difference_as_percent_of_the_gap": 0.6}, "(−1/−2)": {"VASP_eV": 2.76, "dft_eV": 2.78, "difference_as_percent_of_the_gap": 0.6}}, "formation_energy_from_the_elements_in_mid_gap": {"VASP_eV": 7.05, "dft_eV": 7.04, "difference_as_percent": -0.1}, "search_by_charge": {"+4": "It found no state more than 0.05 eV lower.", "+3": "It found no state more than 0.05 eV lower.", "+2": "It found no state more than 0.05 eV lower.", "+1": "It found no state more than 0.05 eV lower.", "0": "It found no state more than 0.05 eV lower.", "−1": "It found no state more than 0.05 eV lower.", "−2": "It found no state more than 0.05 eV lower."}}, "g0w0": {"method": "Our DFT code ran G₀W₀ from r²SCAN, without spin–orbit coupling, on the host's own cell, with a k-mesh of 4×4×4, and on the defect's closed shells, with the supercell's 60 sites and one k-point. A closed shell's quasiparticle gives the level with the atoms held, and our own code corrects that for the cell's size, taking its charge as a point. VASP's energy of the relaxation that follows is added where an electron leaves, and subtracted where one arrives. A level that takes several electrons at once is the mean of its steps. These levels weren't converged in the cell's size or checked against measurements, and a d or f level can depend strongly on the functional from which G₀W₀ starts.", "host's_gap_eV": 4.11, "levels": {"(+4/+3)": {"r²SCAN's_level_as_percent_of_HSE06's_gap": 8, "doubt": "Our DFT code warned of this quasiparticle, or it mixes several of r²SCAN's orbitals.", "G₀W₀'s_level_above_its_valence_band_eV": 0.43, "as_percent_of_its_gap": 11, "steps": [{"from_charge": 4, "to_charge": 3, "G₀W₀'s_level_with_the_atoms_held_eV": 0.92, "r²SCAN's_relaxation_energy_eV": 0.41, "change_in_a_larger_supercell_eV": -0.08}]}, "(−1/−2)": {"r²SCAN's_level_as_percent_of_HSE06's_gap": 71, "doubt": "Our DFT code warned of this quasiparticle, or it mixes several of r²SCAN's orbitals.", "G₀W₀'s_level_above_its_valence_band_eV": 3.14, "as_percent_of_its_gap": 76, "steps": [{"from_charge": -2, "to_charge": -1, "G₀W₀'s_level_with_the_atoms_held_eV": 2.65, "r²SCAN's_relaxation_energy_eV": 0.51, "change_in_a_larger_supercell_eV": -0.03}]}}}}, "HSE06": {"method": {"name": "HSE06 supercell at one k-point, with the atoms relaxed from where r²SCAN left them after a search in PBEsol, and also from where the other hybrid did, and corrected for its size, with r²SCAN's changes of energy in a larger supercell of 130 atoms", "program": "Our DFT code, after the semilocal runs in VASP 6.6.1, with our own scripts for the search, the relaxations and the size correction", "known_error": "As it's run here, against 33 measured levels of 4d and 5d metals on a site (21 in Si or Ge), this method was 0.12 eV off on average, or 10% of the gap (32% at worst), and mostly too high, where guessing mid-gap is 26% off. Any that it didn't find in the gap (6) count as at its edge. That passed our mark. The tests of the method as it's run here weren't blind: the calculation, and our rules for which values count, were refined after results on those cases had been seen, though nothing was fitted to them."}, "values": {"host_band_gap_eV": 3.92, "stable_charges": [3, 2, 1, 0, -1, -2, -4], "transition_levels": [{"charges": "+3/+2", "above_valence_band_eV": 0.04, "below_conduction_band_eV": 3.88}, {"charges": "+2/+1", "above_valence_band_eV": 0.15, "below_conduction_band_eV": 3.77}, {"charges": "+1/0", "above_valence_band_eV": 1.52, "below_conduction_band_eV": 2.4}, {"charges": "0/-1", "above_valence_band_eV": 2.12, "below_conduction_band_eV": 1.8}, {"charges": "-1/-2", "above_valence_band_eV": 2.77, "below_conduction_band_eV": 1.15}, {"charges": "-2/-4", "above_valence_band_eV": 3.88, "below_conduction_band_eV": 0.04}], "capture_of_a_carrier": {"charge_before": -1, "captures": "hole", "zero_phonon_line_eV": 2.12, "relaxation_energy_eV": 0.76, "mean_phonon_energy_meV": 74, "huang_rhys_factor": null, "classical_barrier_to_nonradiative_capture_eV": 0.61, "emission_peak_if_radiative_eV": 1.36, "emission_width_at_300_K_eV": 0.59}}}, "DD-RSH-CAM": {"method": {"name": "DD-RSH-CAM supercell at one k-point, with the atoms relaxed from where r²SCAN left them after a search in PBEsol, and also from where the other hybrid did, and corrected for its size, with r²SCAN's changes of energy in a larger supercell of 130 atoms", "program": "Our DFT code, after the semilocal runs in VASP 6.6.1, with our own scripts for the search, the relaxations and the size correction", "known_error": "As it's run here, against 31 measured levels of 4d and 5d metals on a site (21 in Si or Ge), this method was 0.17 eV off on average, or 13% of the gap (32% at worst), and mostly too high, where guessing mid-gap is 25% off. Any that it didn't find in the gap (6) count as at its edge. That passed our mark. It gave no value for 2 more. The tests of the method as it's run here weren't blind: the calculation, and our rules for which values count, were refined after results on those cases had been seen, though nothing was fitted to them."}, "values": {"host_band_gap_eV": 4.42, "stable_charges": [3, 2, 1, 0, -1, -2, -4], "transition_levels": [{"charges": "+3/+2", "above_valence_band_eV": 0.17, "below_conduction_band_eV": 4.25}, {"charges": "+2/+1", "above_valence_band_eV": 0.26, "below_conduction_band_eV": 4.16}, {"charges": "+1/0", "above_valence_band_eV": 1.66, "below_conduction_band_eV": 2.76}, {"charges": "0/-1", "above_valence_band_eV": 2.26, "below_conduction_band_eV": 2.15}, {"charges": "-1/-2", "above_valence_band_eV": 2.94, "below_conduction_band_eV": 1.48}, {"charges": "-2/-4", "above_valence_band_eV": 4.15, "below_conduction_band_eV": 0.27}], "capture_of_a_carrier": {"charge_before": -1, "captures": "hole", "zero_phonon_line_eV": 2.26, "relaxation_energy_eV": 0.84, "mean_phonon_energy_meV": 77, "huang_rhys_factor": null, "classical_barrier_to_nonradiative_capture_eV": 0.6, "emission_peak_if_radiative_eV": 1.42, "emission_width_at_300_K_eV": 0.63}}}}, "agreement": "The functionals r²SCAN, HSE06 and DD-RSH-CAM agree that this defect can turn positive (a donor level) or negative (an acceptor level), but not on its charges: in r²SCAN it is stable at a charge of +4, +3, +2, +1, 0, −1 and −2; in HSE06 and DD-RSH-CAM at +3, +2, +1, 0, −1, −2 and −4. A level counts here however deep it is, and needn't dope the crystal. Of the levels that can be compared, (+3/+2) differs most: r²SCAN, HSE06 and DD-RSH-CAM put it 11%, 1% and 4% of the way up their gaps, and differ by 10% of the gap. These results aren't independent: the hybrids start from r²SCAN's structures and spins, or from each other's, and try no other charge, and r²SCAN takes HSE06's band edges.", "formation_energy_from_the_elements_in_mid_gap": {"about": "The guest comes from its element at 0 K, and any atom that it replaces returns to its own, so no compound limits their chemical potentials. The Fermi level is in the middle of HSE06's gap, and each method has its own lowest charge there. The elements have r²SCAN's structures and magnetic orders in each method, but for weak moments and moves worth under 0.05 eV, and any change that r²SCAN found in a larger supercell is added in each. Unless it's noted otherwise, the r²SCAN and rev-vdW-DF2 values are VASP's, shifted by our DFT code's difference from it on single points in r²SCAN. The HSE06 value comes from the same code and supercells as its levels, with no dispersion forces. The rev-vdW-DF2 value comes from single points in VASP on r²SCAN's structures and spins, at each charge within 0.5 eV of the lowest in r²SCAN. HSE06's and rev-vdW-DF2's formation energies haven't been checked against measurements. HSE06's value rests on elemental Ru and Ti, and a hybrid is poorly suited to a metal with partly filled d bands.", "r²SCAN": {"program": "VASP, shifted towards our DFT code", "charge": 0, "energy_eV": 7.04}, "HSE06": {"program": "our DFT code", "charge": 0, "energy_eV": 6.83, "by_charge_with_fermi_level_at_valence_band_top_eV": {"+3": 5.12, "+2": 5.16, "+1": 5.31, "0": 6.83, "−1": 8.94, "−2": 11.71, "−4": 19.46}}, "rev-vdW-DF2": {"program": "VASP, shifted towards our DFT code", "charge": 0, "energy_eV": 7.04}, "agreement": {"on_the_sign": "they agree", "spread_eV": 0.21, "spread_as_percent_of_the_mean_size": 3}}, "explaining_quantities": {"about": "These are for the first supercell, and the charges that came out stable, except those whose energy is only an estimate. Each functional relaxes from the last one's structure, and stops once it's predicted to gain under 8 meV more (16 in r²SCAN, after its first step), so distances may be a few hundredths of an Å off its own minimum, or still the last one's. One k-point can split bonds that should be equal, by as much as 6% for a soft centre in a narrow gap, and so a splitting of that size doesn't show a real distortion. A guest's move off its site may be false too. Orbitals are Kohn–Sham ones at the supercell's one k-point, which misses the band edges, and count from that functional's own valence-band top with no correction for the cell's charge, so they aren't transition levels. The nearest atoms needn't all be bonded.", "host_band_edges_on_r²SCAN's_structure_with_the_mean_potentials_aligned": {"r²SCAN": {"valence_band_top_eV": 0.0, "conduction_band_bottom_eV": 2.99}, "HSE06": {"valence_band_top_eV": -0.43, "conduction_band_bottom_eV": 3.45}}, "host_static_permittivity_in_r²SCAN_principal_values": [30.0, 177.4, 177.4], "r²SCAN": {"moments_and_shares": "within VASP's atomic spheres", "nearest_atoms_of_the_replaced_atom_Å": {"O": [1.9, 1.9, 1.9, 2.07, 2.07, 2.07]}, "by_charge": {"+4": {"nearest_atoms_Å": {"O": [1.85, 1.86, 1.86, 1.92, 1.92, 1.94]}, "guest_off_its_site_Å": 0.11, "largest_move_of_a_host_atom_Å": 0.31, "the_cell's_moment_μB": 0, "highest_filled_orbital": {"eV": -0.17, "percent_on_the_guest": 1}, "lowest_empty_orbital": {"eV": 0.3, "percent_on_the_guest": 45}}, "+3": {"nearest_atoms_Å": {"O": [1.84, 1.88, 1.89, 1.92, 1.95, 1.97]}, "guest_off_its_site_Å": 0.09, "largest_move_of_a_host_atom_Å": 0.25, "the_cell's_moment_μB": 1, "moment_on_the_guest_μB": 0.85, "highest_filled_orbital": {"eV": -0.05, "percent_on_the_guest": 35}, "lowest_empty_orbital": {"eV": 0.2, "percent_on_the_guest": 41}}, "+2": {"nearest_atoms_Å": {"O": [1.87, 1.88, 1.92, 1.95, 1.96, 1.98]}, "guest_off_its_site_Å": 0.08, "largest_move_of_a_host_atom_Å": 0.19, "the_cell's_moment_μB": 2, "moment_on_the_guest_μB": 1.43, "highest_filled_orbital": {"eV": -0.05, "percent_on_the_guest": 38}, "lowest_empty_orbital": {"eV": 0.22, "percent_on_the_guest": 41}}, "+1": {"nearest_atoms_Å": {"O": [1.93, 1.93, 1.93, 1.99, 1.99, 1.99]}, "guest_off_its_site_Å": 0.09, "largest_move_of_a_host_atom_Å": 0.14, "the_cell's_moment_μB": 3, "moment_on_the_guest_μB": 2.01, "highest_filled_orbital": {"eV": 0.03, "percent_on_the_guest": 34}, "lowest_empty_orbital": {"eV": 1.59, "percent_on_the_guest": 69}}, "0": {"nearest_atoms_Å": {"O": [1.96, 1.99, 2.0, 2.01, 2.02, 2.02]}, "guest_off_its_site_Å": 0.1, "largest_move_of_a_host_atom_Å": 0.11, "the_cell's_moment_μB": 2, "moment_on_the_guest_μB": 1.5, "highest_filled_orbital": {"eV": 1.39, "percent_on_the_guest": 71}, "lowest_empty_orbital": {"eV": 1.95, "percent_on_the_guest": 74}}, "-1": {"nearest_atoms_Å": {"O": [2.03, 2.03, 2.04, 2.04, 2.07, 2.07]}, "guest_off_its_site_Å": 0.1, "largest_move_of_a_host_atom_Å": 0.21, "the_cell's_moment_μB": 1, "moment_on_the_guest_μB": 0.83, "highest_filled_orbital": {"eV": 1.77, "percent_on_the_guest": 76}, "lowest_empty_orbital": {"eV": 2.46, "percent_on_the_guest": 76}}, "-2": {"nearest_atoms_Å": {"O": [2.07, 2.07, 2.07, 2.08, 2.1, 2.11]}, "guest_off_its_site_Å": 0.11, "largest_move_of_a_host_atom_Å": 0.23, "the_cell's_moment_μB": 0, "highest_filled_orbital": {"eV": 2.19, "percent_on_the_guest": 79}, "lowest_empty_orbital": {"eV": 3.15, "percent_on_the_guest": 3}}}}, "HSE06": {"moments_and_shares": "Hirshfeld's and Voronoi's, in our DFT code", "nearest_atoms_of_the_replaced_atom_Å": {"O": [1.88, 1.88, 1.89, 2.09, 2.09, 2.09]}, "by_charge": {"+3": {"nearest_atoms_Å": {"O": [1.77, 1.83, 1.84, 1.86, 1.97, 2.0]}, "guest_off_its_site_Å": 0.14, "largest_move_of_a_host_atom_Å": 0.3, "the_cell's_moment_μB": 1, "moment_on_the_guest_μB": 0.64, "highest_filled_orbital": {"eV": -0.28, "percent_on_the_guest": 0}, "lowest_empty_orbital": {"eV": 0.89, "percent_on_the_guest": 39}}, "+2": {"nearest_atoms_Å": {"O": [1.82, 1.83, 1.91, 1.96, 1.96, 1.99]}, "guest_off_its_site_Å": 0.11, "largest_move_of_a_host_atom_Å": 0.21, "the_cell's_moment_μB": 2, "moment_on_the_guest_μB": 1.33, "highest_filled_orbital": {"eV": -0.29, "percent_on_the_guest": 0}, "lowest_empty_orbital": {"eV": 0.9, "percent_on_the_guest": 39}}, "+1": {"nearest_atoms_Å": {"O": [1.9, 1.9, 1.91, 1.98, 1.99, 1.99]}, "guest_off_its_site_Å": 0.11, "largest_move_of_a_host_atom_Å": 0.13, "the_cell's_moment_μB": 3, "moment_on_the_guest_μB": 1.98, "highest_filled_orbital": {"eV": -0.16, "percent_on_the_guest": 11}, "lowest_empty_orbital": {"eV": 2.46, "percent_on_the_guest": 56}}, "0": {"nearest_atoms_Å": {"O": [1.92, 1.97, 2.01, 2.01, 2.01, 2.02]}, "guest_off_its_site_Å": 0.13, "largest_move_of_a_host_atom_Å": 0.1, "the_cell's_moment_μB": 2, "moment_on_the_guest_μB": 1.47, "highest_filled_orbital": {"eV": 0.79, "percent_on_the_guest": 54}, "lowest_empty_orbital": {"eV": 2.98, "percent_on_the_guest": 60}}, "-1": {"nearest_atoms_Å": {"O": [2.02, 2.02, 2.04, 2.04, 2.06, 2.08]}, "guest_off_its_site_Å": 0.15, "largest_move_of_a_host_atom_Å": 0.21, "the_cell's_moment_μB": 1, "moment_on_the_guest_μB": 0.8, "highest_filled_orbital": {"eV": 1.31, "percent_on_the_guest": 62}, "lowest_empty_orbital": {"eV": 3.59, "percent_on_the_guest": 60}}, "-2": {"nearest_atoms_Å": {"O": [2.07, 2.07, 2.08, 2.1, 2.13, 2.13]}, "guest_off_its_site_Å": 0.17, "largest_move_of_a_host_atom_Å": 0.22, "the_cell's_moment_μB": 0, "highest_filled_orbital": {"eV": 1.85, "percent_on_the_guest": 68}, "lowest_empty_orbital": {"eV": 4.14, "percent_on_the_guest": 1}}, "-4": {"nearest_atoms_Å": {"O": [1.88, 1.95, 2.43, 2.64], "Pb": [2.72, 2.75]}, "guest_off_its_site_Å": 1.0, "largest_move_of_a_host_atom_Å": 0.72, "the_cell's_moment_μB": 2, "moment_on_the_guest_μB": 1.73, "highest_filled_orbital": {"eV": 1.99, "percent_on_the_guest": 33}, "lowest_empty_orbital": {"eV": 3.92, "percent_on_the_guest": 45}}}}, "DD-RSH-CAM": {"moments_and_shares": "Hirshfeld's and Voronoi's, in our DFT code", "nearest_atoms_of_the_replaced_atom_Å": {"O": [1.88, 1.88, 1.88, 2.09, 2.09, 2.1]}, "by_charge": {"+3": {"nearest_atoms_Å": {"O": [1.88, 1.88, 1.9, 1.95, 1.96, 1.99]}, "guest_off_its_site_Å": 0.2, "largest_move_of_a_host_atom_Å": 0.38, "the_cell's_moment_μB": 1, "moment_on_the_guest_μB": 1.98, "highest_filled_orbital": {"eV": -0.26, "percent_on_the_guest": 1}, "lowest_empty_orbital": {"eV": 1.51, "percent_on_the_guest": 0}}, "+2": {"nearest_atoms_Å": {"O": [1.86, 1.88, 1.9, 1.94, 1.98, 1.99]}, "guest_off_its_site_Å": 0.2, "largest_move_of_a_host_atom_Å": 0.28, "the_cell's_moment_μB": 2, "moment_on_the_guest_μB": 1.94, "highest_filled_orbital": {"eV": -0.25, "percent_on_the_guest": 1}, "lowest_empty_orbital": {"eV": 1.9, "percent_on_the_guest": 7}}, "+1": {"nearest_atoms_Å": {"O": [1.89, 1.89, 1.89, 1.99, 1.99, 1.99]}, "guest_off_its_site_Å": 0.11, "largest_move_of_a_host_atom_Å": 0.13, "the_cell's_moment_μB": 3, "moment_on_the_guest_μB": 2.08, "highest_filled_orbital": {"eV": -0.23, "percent_on_the_guest": 3}, "lowest_empty_orbital": {"eV": 3.14, "percent_on_the_guest": 57}}, "0": {"nearest_atoms_Å": {"O": [1.91, 1.99, 2.02, 2.02, 2.02, 2.03]}, "guest_off_its_site_Å": 0.13, "largest_move_of_a_host_atom_Å": 0.1, "the_cell's_moment_μB": 2, "moment_on_the_guest_μB": 1.54, "highest_filled_orbital": {"eV": 0.41, "percent_on_the_guest": 48}, "lowest_empty_orbital": {"eV": 3.62, "percent_on_the_guest": 60}}, "-1": {"nearest_atoms_Å": {"O": [2.03, 2.04, 2.04, 2.05, 2.07, 2.08]}, "guest_off_its_site_Å": 0.15, "largest_move_of_a_host_atom_Å": 0.21, "the_cell's_moment_μB": 1, "moment_on_the_guest_μB": 0.84, "highest_filled_orbital": {"eV": 0.9, "percent_on_the_guest": 59}, "lowest_empty_orbital": {"eV": 4.24, "percent_on_the_guest": 60}}, "-2": {"nearest_atoms_Å": {"O": [2.09, 2.09, 2.09, 2.11, 2.14, 2.14]}, "guest_off_its_site_Å": 0.15, "largest_move_of_a_host_atom_Å": 0.22, "the_cell's_moment_μB": 0, "highest_filled_orbital": {"eV": 1.47, "percent_on_the_guest": 69}, "lowest_empty_orbital": {"eV": 4.81, "percent_on_the_guest": 1}}, "-4": {"nearest_atoms_Å": {"O": [1.88, 1.94, 2.46, 2.68], "Pb": [2.73, 2.76]}, "guest_off_its_site_Å": 1.02, "largest_move_of_a_host_atom_Å": 0.67, "the_cell's_moment_μB": 2, "moment_on_the_guest_μB": 1.83, "highest_filled_orbital": {"eV": 2.07, "percent_on_the_guest": 32}, "lowest_empty_orbital": {"eV": 4.62, "percent_on_the_guest": 30}}}}}, "structure": {"host": {"relaxed_in": "r²SCAN", "relaxed_by": "our DFT code", "cell": {"a": 5.734, "c": 14.243}, "sites": [["Pb", "3a", 0, 0, 0], ["Pb", "3a", 0, 0, 0.4975], ["Zr", "3a", 0, 0, 0.7297], ["Ti", "3a", 0, 0, 0.2297], ["O", "9b", 0.1667, 0.8333, 0.2936], ["O", "9b", 0.1768, 0.8232, 0.7988]], "starting_structure": "a calculated one from the Materials Project"}, "defect_in_r²SCAN": {"supercell_vectors_Å": [[5.734, -6.621, -4.748], [-2.867, 8.276, -4.748], [5.734, 6.621, 4.748]], "the_16_nearest_atoms_from_the_guest_by_charge_Å": {"+4": [["O", -0.24, 1.53, 1.0], ["O", -1.2, -0.99, 1.01], ["O", 1.45, -0.56, 1.01], ["O", -1.42, 0.54, -1.17], ["O", 0.27, -1.49, -1.18], ["O", 1.19, 0.96, -1.19], ["Pb", 0.11, 0.14, -3.43], ["Pb", 0.18, 3.42, -0.89], ["Pb", 2.97, -1.73, -0.85], ["Pb", -3.01, -1.66, -0.86], ["Pb", 0.0, -3.33, 1.57], ["Pb", 2.91, 1.71, 1.56], ["Pb", -2.93, 1.67, 1.56], ["Pb", 0.04, -0.06, 3.87], ["Zr", 0.0, -3.29, -2.28], ["Zr", -2.87, 1.67, -2.29]], "+3": [["O", 1.41, -0.64, 1.0], ["O", -1.26, -0.97, 1.01], ["O", -0.2, 1.56, 1.05], ["O", -1.38, 0.63, -1.17], ["O", 0.21, -1.48, -1.26], ["O", 1.23, 0.96, -1.2], ["Pb", 0.14, 0.07, -3.39], ["Pb", 0.17, 3.4, -0.9], ["Pb", -3.01, -1.72, -0.89], ["Pb", 3.02, -1.74, -0.89], ["Pb", -0.01, -3.31, 1.55], ["Pb", -2.92, 1.65, 1.53], ["Pb", 2.94, 1.71, 1.54], ["Pb", 0.02, -0.05, 3.86], ["Zr", 0.02, -3.29, -2.28], ["Zr", -2.86, 1.66, -2.31]], "+2": [["O", 1.36, -0.79, 1.0], ["O", -1.36, -0.81, 1.0], ["O", 0.0, 1.61, 1.04], ["O", -1.33, 0.78, -1.2], ["O", 1.32, 0.79, -1.21], ["O", 0.0, -1.53, -1.27], ["Pb", 0.0, -0.01, -3.35], ["Pb", 0.02, 3.47, -0.88], ["Pb", -3.0, -1.77, -0.89], ["Pb", 3.04, -1.74, -0.9], ["Pb", 0.0, -3.32, 1.56], ["Pb", -2.89, 1.67, 1.55], ["Pb", 2.91, 1.68, 1.55], ["Pb", 0.0, -0.04, 3.89], ["Zr", 0.01, -3.3, -2.28], ["Zr", -2.87, 1.65, -2.29]], "+1": [["O", -1.41, -0.81, 1.04], ["O", 1.41, -0.81, 1.03], ["O", 0.0, 1.64, 1.03], ["O", 0.0, -1.54, -1.26], ["O", -1.34, 0.78, -1.24], ["O", 1.34, 0.78, -1.25], ["Pb", 0.0, 0.01, -3.33], ["Pb", 2.95, -1.69, -0.86], ["Pb", 0.01, 3.41, -0.86], ["Pb", -2.96, -1.71, -0.87], ["Pb", 0.0, -3.29, 1.54], ["Pb", 2.86, 1.66, 1.55], ["Pb", -2.87, 1.66, 1.55], ["Pb", 0.01, 0.0, 3.89], ["Zr", 0.0, -3.32, -2.29], ["Zr", -2.88, 1.66, -2.29]], "0": [["O", -1.42, -0.84, 1.07], ["O", 1.34, 0.8, -1.24], ["O", 1.45, -0.84, 1.09], ["O", -1.35, 0.8, -1.25], ["O", 0.01, 1.7, 1.08], ["O", 0.01, -1.57, -1.27], ["Pb", -0.01, 0.0, -3.29], ["Pb", 2.89, -1.68, -0.81], ["Pb", -2.89, -1.68, -0.84], ["Pb", 0.01, 3.35, -0.81], ["Pb", 2.81, 1.63, 1.56], ["Pb", 0.01, -3.26, 1.56], ["Pb", -2.82, 1.65, 1.56], ["Pb", 0.02, 0.01, 3.9], ["Zr", -2.87, 1.67, -2.28], ["Zr", 2.88, 1.66, -2.28]], "-1": [["O", -0.16, 1.7, 1.11], ["O", -1.45, 0.69, -1.24], ["O", 1.53, -0.78, 1.09], ["O", 0.09, -1.6, -1.25], ["O", 1.36, 0.9, -1.28], ["O", -1.43, -0.98, 1.14], ["Pb", 0.02, 0.06, -3.26], ["Pb", 2.85, -1.55, -0.84], ["Pb", -2.81, -1.67, -0.83], ["Pb", 0.0, 3.3, -0.82], ["Pb", -2.77, 1.61, 1.53], ["Pb", 0.1, -3.22, 1.52], ["Pb", 2.81, 1.64, 1.52], ["Pb", 0.17, 0.0, 3.83], ["Zr", -2.87, 1.68, -2.29], ["Zr", 0.02, -3.33, -2.3]], "-2": [["O", -1.48, 0.74, -1.24], ["O", 0.09, -1.64, -1.26], ["O", 1.38, 0.9, -1.27], ["O", -1.43, -0.96, 1.16], ["O", -0.14, 1.73, 1.17], ["O", 1.58, -0.8, 1.14], ["Pb", 0.0, 0.04, -3.19], ["Pb", 2.8, -1.51, -0.82], ["Pb", -2.73, -1.63, -0.83], ["Pb", -0.03, 3.24, -0.79], ["Pb", 0.12, -3.16, 1.5], ["Pb", -2.72, 1.61, 1.54], ["Pb", 2.77, 1.62, 1.54], ["Pb", 0.18, 0.0, 3.83], ["Zr", -2.87, 1.7, -2.29], ["Zr", 0.02, -3.34, -2.3]]}}}, "notes": {"on all the methods": ["Charges from +4 to −4 were calculated, in a supercell of 60 atoms whose images lie 10.0 Å apart. There, at one mean-value k-point, away from Γ, VASP relaxed 151 defect structures with PBEsol, and then, with r²SCAN, the best at each charge that the defect held. A relaxation stops, often at its first step in the second functional, once it is predicted to gain under 4 meV more in the first or 8 meV in the second (16 after its first step), and that gain is counted. One that runs out of steps may have up to 50 meV left. The size correction (after Kumagai and Oba) uses a static permittivity of 30 to 177 by axis. Of the structures in PBEsol, 88 began from random distortions, at charges of +4, +3, +2, +1, 0, −1, −2 and −4, and ten of these came to no usable end. Where PBEsol left other forms near the best there, the lowest few were relaxed in r²SCAN too. Last, eight in PBEsol began from the best structure of a nearby charge. That stage found no clearly lower state that is counted. Since the first supercell's size can decide between close structures, ten more of them, at charges of +4, +3, +2, 0, −1, −2 and −4, were relaxed in r²SCAN in a larger one too. No clearly lower state came of that.", "Only the nearest neighbours are listed, so longer bonds may be left out.", "Every value leaves out spin–orbit coupling, which in r²SCAN narrows the host's gap by 0.03 eV (1%).", "The host was relaxed with its symmetry kept. On a coarser k-mesh that both codes took, VASP's gap with the supercell's PAW files differs from our DFT code's in HSE06 by −0.056 eV (−1.4%), and in DD-RSH-CAM by +0.013 eV (+0.3%). The conduction-band bottom is set by our DFT code's gap, so depths below it from VASP's cells would change by as much against VASP's own.", "DD-RSH-CAM's share of exact exchange comes from the electronic permittivity in r²SCAN, and wasn't made self-consistent. Fitted to the screening in the random-phase approximation on r²SCAN's bands, its inverse range is 1.40 Å⁻¹.", "The search can still miss a lower structure. In 91 settled defects of a random sample, twelve further random starting structures at each charge that they held lowered the least energy at some Fermi level by over 0.1 eV in 11, in r²SCAN's first supercell. The median of those falls was 0.4 eV (17% of the gap), and the largest 1.9 eV. Counting unstable charges too, 27 of 424 states fell by over 0.1 eV. This record's values include no such further random structures.", "To scale any error here, 0.1 eV is 2.6% of this crystal's gap in HSE06. The tests and other runs of ours that the methods' notes cite mostly used earlier builds of the programs."], "on r²SCAN": ["Aligned by the mean electrostatic potential, HSE06's valence-band top lies 0.43 eV below r²SCAN's, and its conduction-band bottom 0.46 eV above r²SCAN's, whose gap is 2.99 eV with the supercell's settings. Unless it is said below, a deep level stays put while those edges move, so its depth changes by that edge's shift.", "With r²SCAN, VASP also relaxed the states that are stable or nearly so in a larger supercell, of 130 atoms whose images lie 12.8 Å apart, and corrected them likewise. That changed their energies by +0.22 eV at +4, +0.13 eV at +3, +0.08 eV at +2, +0.02 eV at +1, −0.03 eV at 0, −0.05 eV at −1, −0.07 eV at −2 and −0.14 eV at −4. The results include those changes, while the structures and the relaxation that follows a capture are the first cell's. Any other charge takes the change of the nearest one that was repeated. Counting from the valence-band top, the first cell alone gave (+4/+3) at 0.41 eV; (+3/+2) at 0.47 eV; (+2/+1) at 0.50 eV; (+1/0) at 1.89 eV; (0/−1) at 2.30 eV; (−1/−2) at 2.79 eV.", "At a charge of −2, it has 6 O at 2.07 to 2.11 Å, where Ti had 6 O at 1.89 to 2.09 Å. At a charge of −1, with one unpaired electron and 82% of the atoms' spin on one Ru, it has 6 O at 2.03 to 2.07 Å, where Ti had 6 O at 1.89 to 2.09 Å. At a charge of 0, with two unpaired electrons and 80% of the atoms' spin on one Ru, it has 6 O at 1.96 to 2.02 Å, where Ti had 6 O at 1.89 to 2.09 Å. At a charge of +1, with three unpaired electrons and 72% of the atoms' spin on one Ru, it has 6 O at 1.93 to 1.99 Å, where Ti had 6 O at 1.89 to 2.09 Å. At a charge of +2, with two unpaired electrons and 73% of the atoms' spin on one Ru, it has 6 O at 1.87 to 1.98 Å, where Ti had 6 O at 1.89 to 2.09 Å.", "These energies put the crystal 31 meV per atom above its competing phases of other formulas, so it is taken as level with them, which narrows the chemical potentials' range or fixes them.", "At a charge of +1 the defect can capture an electron from the conduction-band bottom, which frees 2.03 eV. The atoms then move, by 2.4 amu^½ Å in mass-weighted distance, and give 0.62 eV to phonons, so the emission peaks at 1.41 eV. Of that relaxation, 0.29 eV is the correction for the cell's size, mostly for the ions' polarisation beyond it. The motion and its forces are only those within the cell. By the forces that set off that motion, the phonons' mean energy is 75 meV, and so the Huang–Rhys factor is 8.3. That makes the band 0.51 eV wide at half its height in the cold, and 0.54 eV at 300 K. The two states' parabolas cross 0.80 eV up, which is the classical barrier to capture without light. Any error in HSE06's gap passes into these energies. Stiff modes rule the phonons' mean energy, so the Huang–Rhys factor is a lower bound. This isn't the light of a transition within Ru's own d or f shells, which wasn't calculated. The electron is taken from its band's edge, though by this method it first traps itself in this crystal, by 0.39 eV, which would lower the zero-phonon line by as much. In our tests of an earlier version of this method in GaN, emission peaks were 0.15 to 0.9 eV too low, or 4 to 26% of its gap.", "Where Ru has a partly filled d or f shell, its levels are less sure, since r²SCAN misplaces such a shell.", "O₂ is taken as no richer than at 1000 K and 1 bar, and all else is at 0 K. With the Fermi level less than 1.39 eV above the valence-band top, or less than 1.14 eV below the conduction-band bottom, its energy is below zero, so it would form until it had pushed the Fermi level back.", "The level (+4/+3) lies inside r²SCAN's own valence band, and would leave the gap if it moved with that edge to HSE06's. The level (+3/+2) lies inside r²SCAN's own valence band, and would leave the gap if it moved with that edge to HSE06's. The charges +3 and +2 are stable by 0.04 eV at most, which is within this method's error, so they may not all be stable. Its structure at a charge of +4 and +3 isn't described here, and may differ by bonds that are broken or made. In such a compound of Pb and Ti, HSE06's gap may be too wide as well as too narrow, and the levels' depths err with it. The edges' error also passes into the formation energies of charged states, and of those with a shallow or localised carrier.", "The chemical potentials rest on energies at 0 K in r²SCAN, by our DFT code, of the elements, the host and any competing phases, each relaxed within its symmetry and searched for lower magnetic states in small cells. Those phases were picked from lists of known and predicted crystals by earlier calculations and learned potentials' estimates, so one may have been missed. Unmeasured cells that seem to be only the host with a little of the guest weren't counted.", "The potentials depend on a compound of which our lists have no measured structure. If it isn't really so stable, the defect would usually cost less."], "on HSE06": ["Our DFT code then relaxed the perfect cell and eleven of the defect's structures in HSE06, on the same lattice. The perfect cell's atoms moved by up to 0.04 Å, which gained 0.07 eV, and the defect's structures were given the same moves beforehand. The valence-band top and the gap of 3.92 eV are HSE06's by our DFT code for the crystal's own cell, whose atoms were relaxed likewise, but on a k-mesh and with its symmetry kept. That widened the gap by 0.04 eV.", "At each structure's end our DFT code searched for a lower electronic state, with the net spin free. The atoms were held in that search, so it can miss a state that is lower only once they have moved. For the states that count it found none more than 0.03 eV lower.", "At a charge of +3 the defect was also relaxed from the structure and spin that it has in DD-RSH-CAM, which gave no clearly lower state that it holds tightly.", "With r²SCAN, VASP also relaxed the states that are stable or nearly so in a larger supercell, of 130 atoms whose images lie 12.8 Å apart, and corrected them likewise. That changed their energies by +0.22 eV at +4, +0.13 eV at +3, +0.08 eV at +2, +0.02 eV at +1, −0.03 eV at 0, −0.05 eV at −1, −0.07 eV at −2 and −0.14 eV at −4. HSE06 wasn't run in that cell, and its energies at those charges are given the same changes. Any other charge takes the change of the nearest one that was repeated.", "As the Fermi level rises through the gap, the defect's charge goes from +3 to +2, then +1, then 0, then −1, then −2, then −4. (+3/+2) lies 0.04 eV above the valence-band top and 3.88 eV below the conduction-band bottom. (+2/+1) lies 0.15 eV above the valence-band top and 3.77 eV below the conduction-band bottom. (+1/0) lies 1.52 eV above the valence-band top and 2.40 eV below the conduction-band bottom. (0/−1) lies 2.12 eV above the valence-band top and 1.80 eV below the conduction-band bottom. (−1/−2) lies 2.77 eV above the valence-band top and 1.15 eV below the conduction-band bottom. (−2/−4) lies 3.88 eV above the valence-band top and 0.04 eV below the conduction-band bottom. It takes more than one electron at once (negative U), and there the charge −3 lies 0.77 eV higher.", "Counting from the valence-band top, the study from r²SCAN's energies, in HSE06's gap of 3.88 eV on r²SCAN's structure, has (+4/+3) at 0.33 eV; (+3/+2) at 0.41 eV; (+2/+1) at 0.44 eV; (+1/0) at 1.85 eV; (0/−1) at 2.28 eV; (−1/−2) at 2.76 eV.", "At a charge of −2, it has 6 O at 2.07 to 2.13 Å, where Ti had 6 O at 1.87 to 2.11 Å. At a charge of −1, with one unpaired electron and 79% of the atoms' spin on one Ru, it has 6 O at 2.02 to 2.08 Å, where Ti had 6 O at 1.87 to 2.11 Å. At a charge of 0, with two unpaired electrons and 73% of the atoms' spin on one Ru, it has 6 O at 1.92 to 2.02 Å, where Ti had 6 O at 1.87 to 2.11 Å. At a charge of −4, with two unpaired electrons and 77% of the atoms' spin on one Ru, it has 2 O at 1.88 to 1.95 Å, where Ti had 6 O at 1.87 to 2.11 Å (of which 4 O are now 2.43 to 3.24 Å away), and lies 1.0 Å off the site, and one O atom has moved 0.7 Å off its site. At a charge of +1, with three unpaired electrons and 66% of the atoms' spin on one Ru, it has 6 O at 1.90 to 1.99 Å, where Ti had 6 O at 1.87 to 2.11 Å.", "The defect's own relaxation in HSE06 gained 0.25 eV at +4, 0.25 eV at +3, 0.07 eV at +2, 0.03 eV at +1, 0.06 eV at 0, 0.15 eV at −1, 0.19 eV at −2, 0.12 eV at −3 and 0.20 eV at −4.", "At a charge of −1 the defect can capture a hole from the valence-band top, which frees 2.12 eV. The atoms then move, by 5.4 amu^½ Å in mass-weighted distance, and give 0.76 eV to phonons, so the emission peaks at 1.36 eV. Of that relaxation, 0.31 eV is the correction for the cell's size, mostly for the ions' polarisation beyond it. The motion and its forces are only those within the cell. By the forces that set off that motion, the phonons' mean energy is 74 meV. That makes the band 0.56 eV wide at half its height in the cold, and 0.59 eV at 300 K. The two states' parabolas cross 0.61 eV up, which is the classical barrier to capture without light. Any error in HSE06's gap passes into these energies. Stiff modes rule the phonons' mean energy, and far softer ones the atoms' motion, so that Huang–Rhys factor can't be trusted. This isn't the light of a transition within Ru's own d or f shells, which wasn't calculated. This hybrid's light, as it's calculated here, wasn't checked against measurement.", "Where Ru has a partly filled d or f shell, its levels are less sure, since its starting structures and spins come from semilocal functionals, and a hybrid too can misplace such a shell. That near the valence-band top, and at so high a charge, (+3/+2) and (+2/+1) may not lie in the gap at all, given the error of the correction for the cell's size. That near the conduction-band bottom, and at so high a charge, (−2/−4) may not lie in the gap at all, given the error of the correction for the cell's size.", "The charge +2 is stable by only 0.05 eV, which is within this method's error, so it may not be stable at all. In the study in r²SCAN, the last electron at a charge of −4 is bound hardly more deeply, if at all, than one that traps itself in the perfect crystal, which gains 0.39 eV with its self-interaction avoided. So it may belong or pass to the host, and that charge may not be stable. In such a compound of Pb and Ti, HSE06's gap may be too wide as well as too narrow, and the levels' depths err with it."], "on DD-RSH-CAM": ["Our DFT code then relaxed the perfect cell and eleven of the defect's structures in DD-RSH-CAM, on the same lattice. The perfect cell's atoms moved by up to 0.06 Å, which gained 0.17 eV, and the defect's structures were given the same moves beforehand. The valence-band top and the gap of 4.42 eV are DD-RSH-CAM's by our DFT code for the crystal's own cell, whose atoms were relaxed likewise, but on a k-mesh and with its symmetry kept. That widened the gap by 0.05 eV. DD-RSH-CAM's share of exact exchange falls from 100% at short range to 16% at long range, which is the inverse of the crystal's electronic permittivity, and is half way between at 0.3 Å. Where a band edge is made of d levels whose shell isn't full, DD-RSH-CAM's gap can be far too wide: by 1 to 3 eV in the monoxides from MnO to NiO (Liu et al., 2020, J. Phys.: Condens. Matter 32, 015502). In our tests it is 0.7 eV too wide in TiO₂, whose shell is empty, and in LiCoO₂, whose cobalt has no moment, it is 6.5 eV where HSE06 gives 4.2.", "At each structure's end our DFT code searched for a lower electronic state, with the net spin free. The atoms were held in that search, so it can miss a state that is lower only once they have moved. At a charge of +4 it found a state 0.12 eV lower, with a net moment of 0.0 μB, which isn't counted, since a carrier is in a band or a wide orbital there, which gains too much by exchange with itself in so small a cell.", "At a charge of +3 the defect was also relaxed from the structure and spin that it has in HSE06, which gave no clearly lower state that it holds tightly.", "With r²SCAN, VASP also relaxed the states that are stable or nearly so in a larger supercell, of 130 atoms whose images lie 12.8 Å apart, and corrected them likewise. That changed their energies by +0.22 eV at +4, +0.13 eV at +3, +0.08 eV at +2, +0.02 eV at +1, −0.03 eV at 0, −0.05 eV at −1, −0.07 eV at −2 and −0.14 eV at −4. DD-RSH-CAM wasn't run in that cell, and its energies at those charges are given the same changes. Any other charge takes the change of the nearest one that was repeated.", "As the Fermi level rises through the gap, the defect's charge goes from +3 to +2, then +1, then 0, then −1, then −2, then −4. (+3/+2) lies 0.17 eV above the valence-band top and 4.25 eV below the conduction-band bottom. (+2/+1) lies 0.26 eV above the valence-band top and 4.16 eV below the conduction-band bottom. (+1/0) lies 1.66 eV above the valence-band top and 2.76 eV below the conduction-band bottom. (0/−1) lies 2.26 eV above the valence-band top and 2.15 eV below the conduction-band bottom. (−1/−2) lies 2.94 eV above the valence-band top and 1.48 eV below the conduction-band bottom. (−2/−4) lies 4.15 eV above the valence-band top and 0.27 eV below the conduction-band bottom. It takes more than one electron at once (negative U), and there the charge −3 lies 0.89 eV higher.", "Counting from the valence-band top, the study from r²SCAN's energies, in HSE06's gap of 3.9 eV, has (+4/+3) at 0.33 eV; (+3/+2) at 0.41 eV; (+2/+1) at 0.44 eV; (+1/0) at 1.85 eV; (0/−1) at 2.28 eV; (−1/−2) at 2.76 eV. That puts (+4/+3) 3.55 eV, (+3/+2) 3.46 eV, (+2/+1) 3.44 eV, (+1/0) 2.03 eV, (0/−1) 1.60 eV and (−1/−2) 1.12 eV below HSE06's conduction-band bottom.", "At a charge of −2, it has 6 O at 2.09 to 2.14 Å, where Ti had 6 O at 1.86 to 2.11 Å. At a charge of −1, with one unpaired electron and 84% of the atoms' spin on one Ru, it has 6 O at 2.03 to 2.08 Å, where Ti had 6 O at 1.86 to 2.11 Å. At a charge of 0, with two unpaired electrons and 77% of the atoms' spin on one Ru, it has 6 O at 1.91 to 2.03 Å, where Ti had 6 O at 1.86 to 2.11 Å. At a charge of −4, with two unpaired electrons and 77% of the atoms' spin on one Ru, it has 2 O at 1.88 to 1.94 Å, where Ti had 6 O at 1.86 to 2.11 Å (of which 4 O are now 2.46 to 3.25 Å away), and lies 1.0 Å off the site. At a charge of +1, with three unpaired electrons and 69% of the atoms' spin on one Ru, it has 6 O at 1.89 to 1.99 Å, where Ti had 6 O at 1.86 to 2.11 Å.", "The defect's own relaxation in DD-RSH-CAM gained 0.46 eV at +4, 0.69 eV at +3, 0.24 eV at +2, 0.04 eV at +1, 0.07 eV at 0, 0.30 eV at −1, 0.40 eV at −2, 0.30 eV at −3 and 0.39 eV at −4.", "At a charge of −1 the defect can capture a hole from the valence-band top, which frees 2.26 eV. The atoms then move, by 5.2 amu^½ Å in mass-weighted distance, and give 0.84 eV to phonons, so the emission peaks at 1.42 eV. Of that relaxation, 0.32 eV is the correction for the cell's size, mostly for the ions' polarisation beyond it. The motion and its forces are only those within the cell. By the forces that set off that motion, the phonons' mean energy is 77 meV. That makes the band 0.60 eV wide at half its height in the cold, and 0.63 eV at 300 K. The two states' parabolas cross 0.60 eV up, which is the classical barrier to capture without light. Any error in DD-RSH-CAM's gap passes into these energies. Stiff modes rule the phonons' mean energy, and far softer ones the atoms' motion, so that Huang–Rhys factor can't be trusted. This isn't the light of a transition within Ru's own d or f shells, which wasn't calculated. This hybrid's light, as it's calculated here, wasn't checked against measurement.", "Where Ru has a partly filled d or f shell, its levels are less sure, since its starting structures and spins come from semilocal functionals, and a hybrid too can misplace such a shell. That near the valence-band top, and at so high a charge, (+3/+2) and (+2/+1) may not lie in the gap at all, given the error of the correction for the cell's size. That near the conduction-band bottom, and at so high a charge, (−2/−4) may not lie in the gap at all, given the error of the correction for the cell's size.", "The charge +2 is stable by only 0.04 eV, which is within this method's error, so it may not be stable at all. In the study in r²SCAN, the last electron at a charge of −4 is bound hardly more deeply, if at all, than one that traps itself in the perfect crystal, which gains 0.39 eV with its self-interaction avoided. So it may belong or pass to the host, and that charge may not be stable.", "The search can miss holes that are trapped on separate anions, and the hybrid was given a further start for them only where its notes say so, on one choice of atoms. So a state with several holes may lie lower than any here, by some tenths of an eV or more, which would move or add levels on the valence band's side."]}, "run_times": ["HSE06 single point, with a search for lower states, in our DFT code, 2 runs (60 atoms): 232 to 1,085 s each on 8 vCPUs (AMD EPYC).", "HSE06 relaxation, with a search for lower states, in our DFT code, 13 runs (60 atoms): 218 to 5,564 s each on 8 vCPUs (AMD EPYC, Intel Xeon).", "HSE06 band edges of the host in our DFT code (10 atoms): 26 s on 16 vCPUs (AMD EPYC).", "HSE06 relaxation of the host's own cell in our DFT code (10 atoms): 149 s on 8 vCPUs (Intel Xeon).", "HSE06 band edges of the host in our DFT code (10 atoms): 80 s on 8 vCPUs (Intel Xeon).", "DD-RSH-CAM single point, with a search for lower states, in our DFT code, 2 runs (60 atoms): 562 to 907 s each on 8 vCPUs (AMD EPYC, Intel Xeon).", "DD-RSH-CAM relaxation, with a search for lower states, in our DFT code, 13 runs (60 atoms): 348 to 11,339 s each on 8 vCPUs (AMD EPYC, Intel Xeon).", "DD-RSH-CAM band edges of the host in our DFT code (10 atoms): 46 s on 16 vCPUs (AMD EPYC).", "DD-RSH-CAM relaxation of the host's own cell in our DFT code (10 atoms): 126 s on 8 vCPUs (AMD EPYC).", "DD-RSH-CAM band edges of the host in our DFT code (10 atoms): 94 s on 8 vCPUs (AMD EPYC).", "HSE06 single point of a reference in our DFT code, 2 runs (2 atoms): 37 to 45 s each on 8 vCPUs (AMD EPYC).", "r²SCAN single point, with a search for lower states, in our DFT code, 8 runs (60 atoms): 42 to 133 s each on 8 vCPUs (AMD EPYC, Intel Xeon).", "r²SCAN single point of a reference in our DFT code, 2 runs (2 atoms): 6 to 10 s each on 8 vCPUs (AMD EPYC).", "G₀W₀ of the host in our DFT code (10 atoms): 34 s on 16 vCPUs (Intel Xeon).", "G₀W₀ of a doped supercell in our DFT code, 2 runs (60 atoms): 38 to 135 s each on 16 vCPUs (Intel Xeon)."]}